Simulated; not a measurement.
{"formula": "Sc4RuCu", "space_group": "P4/mmm", "property": "Mössbauer parameters", "of": {"nucleus": "99Ru"}, "method": {"name": "r²SCAN", "program": "dft", "known_error": "In our tests its isomer shifts missed 11 measured ones by 0.06 mm/s on average, of a range of 1.9."}, "notes": ["The parameters are for atoms at rest. Velocities are for the γ ray of 89.4 keV. The coupling is eQVzz, for the excited level's tabulated quadrupole moment Q of +231 mb (Stone, IAEA, INDC(NDS)-0833, 2021).", "The isomer shift is against Ru metal, from the density at the nucleus by a straight line that is fitted to the measured shifts of 11 sites. Four of those are complex ions, which we calculated in salts of our own choice. We haven't compared this nucleus's calculated couplings with measured ones."], "values": {"sites": {"Ru": {"isomer_shift_mm_per_s": 0.04, "quadrupole_coupling_mm_per_s": 0.58, "Vzz_1e21_V_per_m2": 7.51, "asymmetry": 0, "Vzz_axis": "along c"}}}, "structure": {"cell": {"a": 3.22, "c": 11.561}, "sites": [["Sc", "2g", 0, 0, 0.362], ["Sc", "2h", 0.5, 0.5, 0.1315], ["Ru", "1a", 0, 0, 0], ["Cu", "1d", 0.5, 0.5, 0.5]], "relaxed_in": "r²SCAN", "starting_structure": "a calculated one from the Alexandria database"}, "ground_state": {"method": "r²SCAN", "program": "dft", "energy_above_hull_meV_per_atom": 46, "magnetic_order": "none"}, "notes_on_the_results": {"notes": ["By Löwdin's projections, Ru's d orbitals hold 7.57 electrons, and dxy + dx²−y² − (dxz + dyz)/2 − dz² is −0.07, with z along the axis of Vzz. These counts move charge from anions to cations, so they compare only between sites with like neighbours, and to about 0.03 electron. A positive imbalance makes Vzz more positive, but uneven p orbitals, which aren't counted, often outweigh it."]}, "run_times": {"this_property": ["r²SCAN single point with electric field gradients (6 atoms, 3,240 k-points): 15 s on 16 vCPUs (AMD EPYC).", "r²SCAN single point with electric field gradients (6 atoms, 1,536 k-points): 27 s on 4 vCPUs (AMD EPYC).", "r²SCAN single point (6 atoms, 726 k-points): 14 s on 4 vCPUs (AMD EPYC).", "Together these used 6.7 vCPU-minutes."]}}